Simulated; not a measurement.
{"formula": "Cu2PS3", "space_group": "Imm2", "property": "optical response and colour of a metal", "method": {"name": "r²SCAN", "program": "dft", "known_error": "In our tests on 21 metals, its reflectance near 633 nm missed the measured one by 4 percentage points in the median, but by 19 to 28 in copper, TiN and AuAl₂, and in an earlier test by 38 in VN."}, "notes": ["The spectrum is that of independent particles, without local fields or spin–orbit coupling. The free electrons' damping isn't calculated, but taken as 0.1 eV. The transitions between bands are smeared by 0.1 eV, and their lifetimes, which would smooth peaks and dips, are left out.", "A reflectance is a flat surface's at normal incidence, and the colour is that of its mirror reflection in daylight. They and ε are means over polarisations. The film is free-standing and has that mean ε, and the sunlight is AM1.5G. The sphere is far smaller than the wavelength, and a value for a range is a mean over photon energy. The dip is the lowest clear local minimum from 390 to 750 nm, and its place is only rough.", "The lowest plasmon is taken as the first energy at which ε₁ rises through zero with an ε₂ under 2, or under 5 if that zero is sharp. The strongest peak of energy loss can lie far higher. Over 8 eV ε₁ often grazes zero, so the plasmon can be many eV wide, and another zero could have counted. Its energy hasn't been tested against measurement."], "caution": "Some of these results are doubtful; see the notes after them.", "structure": {"cell": {"a": 4.031, "b": 10.712, "c": 4.815}, "sites": [["Cu", "4d", 0, 0.3368, 0], ["P", "2a", 0, 0, 0.0064], ["S", "2b", 0, 0.5, 0.3102], ["S", "4d", 0, 0.158, 0.2637]], "relaxed_in": "r²SCAN", "starting_structure": "a calculated one from the Alexandria database"}, "values": {"unscreened_plasma_energy_of_free_electrons_eV": 3.16, "least_unscreened_plasma_energy_over_polarisations_eV": 0.45, "polarisation_of_plasmon_and_onset": "along a", "lowest_plasmon_eV": 19.28, "interband_onset_eV": null, "reflectance_percent": {"450 nm": 33, "550 nm": 26, "633 nm": 31, "650 nm": 32}, "permittivity_at_633_nm": {"ε1": 6.3, "ε2": 1.7}, "dip_in_reflectance": {"wavelength_nm": 550, "reflectance_percent": 26}, "interband_ε2": {"0.5 eV": 4.9, "0.75 eV": 7.8, "1 eV": 3.9, "1.25 eV": 2.6, "1.5 eV": 2.9, "2 eV": 1.5, "3 eV": 7.5, "5 eV": 5.0}, "colour_CIELAB": {"L*": 59, "a*": 6, "b*": -8, "C*": 9}, "sunlight_absorbed_by_an_opaque_piece_percent": 64, "daylight_through_a_10_nm_film_percent": 71, "width_of_hyperbolic_range_eV": 1.08, "absorption_of_a_small_sphere_in_water_um2_per_um3": {"400 to 700 nm": 9.7, "700 to 1350 nm": 4.8}, "mean_interband_ε2_from_800_to_2500_nm": 4.5}, "ground_state": {"method": "r²SCAN", "program": "dft", "energy_above_hull_meV_per_atom": 73, "magnetic_order": "none"}, "notes_on_the_results": {"notes": ["The free electrons' plasma energy is 3.16 eV (5.4 along a, 0.4 along b and 0.5 along c). The plasmon is given for light polarised along a, where the crystal conducts best. That polarisation's ε₁ first rises through zero at 2.07 eV, but with an ε₂ of 3.8 that is too damped to count as a plasmon. With such a loss a zero counts only if its width is under a fifth of its energy, and this one's width is 0.63 eV. The lowest zero that is sharp, or has little loss, is the plasmon at 19.28 eV.", "Up to 8 eV, the mean ε₂ of the transitions between bands has local peaks of 8.2 at 0.7 eV, 11 at 4.1 eV and 7.8 at 7.7 eV. For light polarised along a, the ε₂ of the transitions between bands is already over 1 at 0.3 eV, the lowest energy that is looked at, so no onset is given. A clear window, in which it stays under 1 just above the plasmon, is looked for only where the plasmon lies under 5 eV.", "At 633 nm, by axis, ε is −1.4 + 4.1i along a, 11 + 0.36i along b and 9.1 + 0.65i along c. Depending on the polarisation, it reflects 37% along a, 29% along b and 25% along c, a contrast of 12 points.", "Between 0.5 and 5 eV, a small sphere of it in water absorbs with its most prominent peak at 4.60 eV, where its cross-section for each volume is 51 μm² per μm³ and ε is 0.13 + 7.6i for the polarisation that absorbs most. The sphere's plasmon needs ε₁ near −3.5 and a small ε₂.", "From 0.3 eV, the lowest energy that is looked at, to 1.38 eV the crystal is hyperbolic: ε₁ is negative for one polarisation and positive for another, and in both larger in size than ε₂. The loss matters least at 0.38 eV, where ε is −165 + 56i along a, 8.7 + 1.4i along b and 7.0 + 1.1i along c. Its upper end is set by the negative ε₁, and just beyond it ε is −7.7 + 7.9i along a.", "r²SCAN puts the filled d bands of Cu too high, so any transitions from them begin too low, in a true metal by some tenths of an eV. Its free electrons move almost only along one direction. Such a metal often opens a gap by a Peierls distortion, which needs a larger cell or less symmetry than the relaxation allows."]}, "run_times": {"this_property": ["r²SCAN single point with independent-particle optics (6 atoms, 576 k-points, 63 bands, k·p interpolation between the k-points): 89 s on 4 vCPUs (AMD EPYC)."]}}